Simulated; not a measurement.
{"film": "Co", "face": "Co(0001)", "precursor": "Co(iPr-amd)2", "co_reactants": ["chd"], "abbreviations": {"HiPr-amd": "N,N'-diisopropylacetamidine, C8H18N2", "iPr-amd": "N,N'-diisopropylacetamidinate, C8H17N2", "chd": "1,3-cyclohexadiene, C6H8"}, "about": "A calculated cycle of thermal atomic layer deposition (ALD), in growth on one face of the film itself, so it says nothing of nucleation on another material. Its values are calculated, and use a measurement only where they say so. The precursor and the process may never have been tried, and volatility wasn't calculated. * marks an adsorbed species, (g) a gas and (s) a solid. Formulas show which atoms are joined, and no multiple bonds.", "caveat": "In rev-vdW-DF2's tests of this slab with Cl, CO and an adatom, a finer k-mesh than the energies' moved an energy of adsorption by up to 0.02 eV (1.2%), a wider cell (where the site was the same) by 0.01 eV (0.7%), and more held layers by 0.02 eV (0.9%), where the percentages are of those energies' mean size. r²SCAN+rVV10 makes the clean slab a stronger magnet than rev-vdW-DF2 does (1.80 μB an atom against 1.67), and can stand apart on it: counted from CH₄ and H₂, it puts a C atom 0.67 eV higher, against at most 0.13 on the pure metals without spin.", "series": ["Thermal ALD on Co(0001) with chd, in which the metal's precursor changes", "Thermal ALD on Co(0001) from Co(iPr-amd)2, in which the co-reactant changes", "Thermal ALD from Co(iPr-amd)2 and chd, in which the film or its face changes"], "conditions": "Co(iPr-amd)2 at 10 Pa for 2 s, then chd at 100 Pa for 10 s, each followed by 5 s in vacuum.", "method": {"slab": "The slab was cut from the crystal at rev-vdW-DF2's lattice (a = 2.478, c = 4.003 Å), and is 6.0 Å thick, with its lowest 50% of atoms held. It's a magnet in rev-vdW-DF2, with up to 1.7 μB on an atom, and the learned potentials that proposed its structures take no spin.", "dft": "Plane-wave PAW DFT in our DFT code. Each adsorbed fragment and each step was calculated alone on a slab about 11 to 14 Å wide. Learned potentials proposed poses and paths, and rev-vdW-DF2 gave the structures and the adsorbates' harmonic vibrations. r²SCAN+rVV10, optB88-vdW and RPBE are single points on those. optB88-vdW is close kin to rev-vdW-DF2, so their agreement shows little. RPBE has no dispersion, and can leave a molecule unbound on those structures, which acts as a false barrier to its landing, so its kinetics means little for bulky precursors.", "network": "The steps were listed by rule: the loss of each ligand, the scissions of small fragments, chosen transfers of H and of ligands, and the ways to volatile products. A step outside that list may be faster. A metal complex or silane that any of our cycles doses is taken only in the pose in which it lands, even where a step makes it on the face. Some have a form that is lower by 0.2 to about 2 eV, so such a step can be far too slow. A larger ligand breaks down only by the one or two routes that a rough search with the learned potential PET-MAD found easiest, and takes H in one order. That choice matters: for one Ru precursor, adding other cycles' carbon fragments cut the growth 7 to 600 times, and the precursor's own deposition thousands of times.", "rates": "Harmonic transition-state theory, on the adsorbates' own modes less a saddle's lowest, with those under 50 cm⁻¹ raised to that, and ideal gases with their full entropy. There's no tunnelling, and equivalent paths count once. Diffusion and a molecule's landing in its adsorbed state are assumed to have no barrier. An atom joins or leaves a solid, with no barrier, as a bare adatom. On a flat face a lone one usually lies well above the solid, so the last ligand may leave more easily at a real step or island. A metal atom can also do so with one of the face's O, as at a kink, and in a further run with one halogen. Either can give etching, which may or may not be real. Where DFT's layers of a compound film's own elements, or of Al or Zn, gather into islands, atoms also pass straight between those and the solids, which can speed etching as well as growth, though a step's values are a lone adatom's. Other atoms first have to leave theirs.", "simulation": "Our own mean-field rate equations, with 15 sites a nm² and nothing fitted to measurements, ran from the clean face for up to 100 cycles. Residues can go on building up for thousands, so even a growth that isn't marked as still changing may later fall, or stop. By-products never return, one with a metal, Si or B but no C or H leaves no faster than its vapour pressure in that functional allows (where it isn't also a reactant, and the calculated solids and 100 Pa of O2 can make it up; RPBE's is often many powers of ten above the others', and can give false etching), and the face keeps its structure. In a cycle, residues stay on top and block the face, and a solid that their chemical potentials favour is only noted. The precursor was also run by itself, on the steps that all its cycles on this face share, and once more with its metal's carbides, nitrides, oxides and phosphides free to grow and one atomic layer of the film within reach. Any carbon of its own can also become graphite, with no barrier, in a third such run, and in no other. In those three its own O, and its N except on a nitride, are crowded as its other fragments are. No other solid has a surface of its own, so the model can miss the growth of an oxide that ends a real window. The cycles ended sooner only where they repeated exactly, or were very slow to integrate. Any others are marked as still changing if their deposit varied by over 5% plus 0.005 atoms a nm² in the last 30, unless they swing. A swing's mean can depend on the time steps. Bare foreign adatoms that are under 1e-20 a site name no solid, unless the face also holds islands of them, or bare carbon chains.", "crowding": "A fragment's binding weakens as in DFT's layers of it, or of one with the same two or more atoms other than H, and steeply beyond the densest, which a small cell can make too sharp for a large ligand. Any other, and NH3, is raised by the layer's spreading pressure times its van der Waals footprint, and if it's volatile by at most its binding. Any attraction in DFT's layers is left out, unless single atoms gather into islands. A gas with a calculated vapour pressure counts as volatile above 1e-4 Pa, a sharp switch that can itself start or stop the growth. Only this cycle's own layers lend their curves, so another cycle on this face may crowd the same fragment differently. A molecule that may lie on top of the layer takes almost no room, so one that evaporates slowly can pile up past a layer. A metal complex's saddle is raised as its reactants are, and any other by the mean of its two sides. There are no hydrogen bonds between unlike species, so NH3 and H2O are hindered too much. In 5678 of our rev-vdW-DF2 calculations of a fragment or a saddle in a layer of another, made after this rule was chosen, the mean rise was 0.52 eV, and 0.80 eV by this rule, whose mean error was 0.50 eV (77% of the rises' mean size). 40% of those layers were of O, CO, Cl or F, and 75% on pure metals. A full layer can jam, since a step's products need their whole size in it, which can give a false lack of growth. Growth can be very sensitive to those sizes: making one residue 7% smaller cut one cycle's a hundredfold, and giving fragments that differ only in H their own sizes, in place of one, moved some onsets by over 200 K, in several functionals alike. The model also assumes that H crowds only H, that bare metal atoms crowd only each other, that a co-reactant's own O, N, halogen, Si, B, Al or Zn species crowd only each other (but for O beside a halide or oxide precursor), and that all the rest crowd each other. In DFT's layers those groups do crowd each other. The assumption stands in for a real layer's defects and for reactions on top of it, so the groups' amounts can add up to more than a real face holds. One further run has a single group. Where a layer was calculated in two cells, and its lone fragment binds more strongly in the wider one than in the narrower, that gain is left out, as is any smaller repulsion."}, "checks_against_measurements": ["This model missed our pass mark against published processes (70% of each outcome right, and temperatures within 50 K, better than guessing their median and 75% in order). So did an earlier version, whose cases guided its changes. It ran at its own doses, on flat faces, and is fitted to no case, but wasn't built blind to any. Growth counted, self-limited or not, at any temperature that the paper tried, unless one foreign solid stayed favoured. The figures are rev-vdW-DF2's. Its new cases are too few for a pass. Of 6 processes that grew the metal, it grew it in 3, but all of those are just old cases with one more dose. In 6 that grew an oxide or a nitride, it grew no metal, but nothing else either. For 7 precursors, its temperatures of decomposition were a mean 219 K from the published ones (42% of the absolute temperature; +162 K with its sign), or 120 K (23%; +40 K) if their carbon can become graphite, against 85 K for guessing their median. Many of the published ones are only upper bounds, and one is disputed. On the old cases, which are no test of the changes, it grew the metal in 19 of the 24 that did (RPBE in 4, and rev-vdW-DF2 in 2 if every adsorbate crowds every other), and wrongly in 3 of the 11 that didn't. It was off by 78 K (16%; +58 K) in 18 lowest reported temperatures of growth, against 47 K for guessing, and by 267 K (50%; +255 K) in 8 of decomposition, or 126 K (24%; +37 K) with graphite, against 86 K. Temperatures outside 50 to 650 °C count as those ends, and without graphite 9 of the 15 precursors didn't decompose below 650 °C. Most of the processes that grew the metal burn the ligands of Ru, Rh or Ir, and none confirms the model's growth from a chloride, or of a silicide or an aluminide.", "The model also missed our pass mark on published processes for Co, Cu, Ni, Pt, W and four nitrides, with no silicide or aluminide among them. They were listed beforehand, but the model was then changed after runs on closely related cycles, and a few weren't calculated. In rev-vdW-DF2 it grew the metal in 13 of 15 that did (7 if every adsorbate crowds every other, and 4 in RPBE), though two of those were only a Cu precursor's own decomposition. The count stayed at 13 until more of nitrogen's steps were added, which made it 14, but that came after these results had been seen, so the gain is no test. It grew the metal in just 2 of 12 more that had been set aside as poorer tests. It grew a conducting nitride in 2 of 10 that did, and only from 450 °C. Of 28 that gave an oxide, another nitride or nothing, it wrongly grew the conductor in 11 (4 with that crowding), and nothing in 14. With O₂ or O₃ as the only co-reactant, all 12 processes of Co, Cu, Ni and W really gave oxides, but it gave the metal in 7. It was off by a mean 122 K (23% of the absolute temperature; +89 K with its sign) in 11 lowest reported temperatures of growth, most of all on the nitrides, against 79 K for guessing their median. In 11 temperatures of decomposition, many only bounds and none on Cu or Ni, it was off by 264 K (51%; +264 K), or 135 K (26%; +84 K) with graphite, against 66 K. Those figures count as 650 °C the 2 that didn't grow below that, and the 7 that didn't decompose (1 with graphite).", "Against the tabulated enthalpies of 26 whole reactions of 12 precursors (halides, carbonyls and RuO₄), for each molecule of precursor, the mean absolute error was 1.57 eV (47% of the mean size) in rev-vdW-DF2, 1.59 (47%) in r²SCAN+rVV10, 1.94 (57%) in optB88-vdW and 1.76 (52%) in RPBE. Every one was too far uphill in every method, so the methods' spread doesn't show this error. VASP repeated three of them in all but RPBE, and was a further 0.05 to 0.36 eV uphill (2% to 13% of the error). In rev-vdW-DF2, 93 differences between them of over 0.3 eV (5.1 on average) were 15% off, and 95% had the right sign. So rev-vdW-DF2 missed our pass mark (0.5 eV and 15%). For 3 that burn two precursors' ligands, the mean absolute error was 5.53 eV (8.9% of the mean size) in rev-vdW-DF2, 4.46 (7.1%) in r²SCAN+rVV10, 5.67 (9.1%) in optB88-vdW and 4.88 (7.8%) in RPBE. So rev-vdW-DF2 missed our pass mark (the same).", "Against 15 barriers of small molecules on Ru, Rh, Ir and NiAl, derived from measurements (three are those of functionals that match molecular beams, one of them RPBE), the mean absolute error was 0.41 eV (46% of the mean size) in rev-vdW-DF2, 0.50 (55%) in r²SCAN+rVV10, 0.35 (39%) in optB88-vdW and 0.16 (18%) in RPBE. On average rev-vdW-DF2 put the 7 from the gas 0.56 eV (77%) too low, the 5 splittings on the surface 0.29 eV (31%) too low and the 3 recombinations 0.28 eV (22%) too high. In rev-vdW-DF2, 29 differences between them of over 0.2 eV (0.87 on average) were 58% off, and 86% had the right sign. So rev-vdW-DF2 missed our pass mark (0.2 eV and 25%, with differences under 50% off and 85% right in sign). RPBE met it. Trends between faces are barely tested. No measured case had a halogen, a precursor or a large ligand, or was on Mo or a silicide.", "Against 9 binding energies of H, O and small molecules on Ru, Rh and Ir, derived from measurements, the mean absolute error was 0.33 eV (29% of the mean size) in rev-vdW-DF2, 0.49 (43%) in r²SCAN+rVV10, 0.33 (29%) in optB88-vdW and 0.29 (25%) in RPBE. In rev-vdW-DF2, all of them were too strong. RPBE's error is mostly that of NH₃ and two alkanes, which it binds too weakly or not at all. In rev-vdW-DF2, 7 differences between them of over 0.2 eV (0.61 on average) were 25% off, and 100% had the right sign. So rev-vdW-DF2 missed our pass mark (0.2 eV and 25%, with differences under 50% off and 85% right in sign). Trends between faces are barely tested. No measured case had a halogen, a precursor or a large ligand, or was on Mo or a compound."], "this_network": {"fragments": 89, "steps": {"with a saddle": 123, "left out for want of a value": 1}, "layers": 12, "left_out": ["CH3NH2* → CH3* + NH2*"]}, "how_steps_are_given": "Each functional's list is the reaction energy and the barrier (electronic, in eV), and log10 of the rate constant per second at 200, 300 and 400 °C. All are for the bare face, and count from reactants that lie apart, so crowding changes them. A rate is the constant times each reactant's coverage, and a landing's is for one site at its dose's pressure. The bonds and the prefactor are rev-vdW-DF2's, and the prefactor goes with the electronic barrier at 300 °C. The lists of fastest steps rank only scissions, chosen transfers and desorption, and not additions or most other reverse steps, which may be faster.", "cycle": {"simulation": "rev-vdW-DF2's at 400 °C", "outcome": "no growth of Co, with solid C favoured", "route": "A closed route for one unit of film, which doesn't run at any useful rate. It's pieced together from the commonest steps in any of that simulation's cycles, with a preference for taking up a co-reactant and for ordinary by-products.", "net": {"reaction": "Co(iPr-amd)2(g) + 3/2 chd(g) → Co(s) + 21/2 C2H4(g) + 4 HCN(g)", "electronic energy, and free energy at 200, 300 and 400 °C with each gas at 1 bar, in eV": {"rev-vdW-DF2": [12.48, 1.76, -0.23, -2.19], "r²SCAN+rVV10": [14.14, 3.42, 1.44, -0.53], "optB88-vdW": [12.06, 1.34, -0.65, -2.61], "RPBE": [8.94, -1.78, -3.76, -5.73]}, "agreement": "The functionals disagree on the sign at 300 °C, where they differ by up to 5.20 eV, or 342% of its mean size.", "by_other_methods": {"about": "Enthalpy at 298 K, partly from measurement. The gases and the solid's free atoms are in each method, in Gaussians, with rev-vdW-DF2's vibrations. The atoms condense by their elements' measured enthalpies of sublimation (CRC Handbook, 2000), and a compound forms from its elements in rev-vdW-DF2. It has no spin–orbit coupling, whose lowering of a heavy atom would put deposition further downhill. No rate or simulation uses it. Against the tabulated enthalpies of 12 reductions of gaseous halides and oxides by H₂, the mean absolute error was 0.46 eV (20% of the mean size) in ωB97M-V, 0.55 (23%) in ωB97M(2) and 0.35 (15%) in CCSD(T). So ωB97M-V missed our pass mark (0.5 eV and 15%). On the 26 reactions by which the slabs' methods were checked, the mean absolute error was 0.72 eV (21% of the mean size) in ωB97M-V, 0.85 (25%) in ωB97M(2) and 0.32 (9.4%) in CCSD(T). On the 3 that burn ligands, the mean absolute error was 1.68 eV (2.7% of the mean size) in ωB97M-V, 1.68 (2.7%) in ωB97M(2) and 0.32 (2.1%) in CCSD(T) (on the 1 that gave a value). No scored case had Rh or Ir. The double hybrid ωB97M(2) can break down on Ni and Co complexes: it gives 4.0 eV for Ni(CO)4 → Ni + 4 CO, over twice CCSD(T)'s 1.9. No scored case had Co.", "enthalpy_at_25_°C_eV": {"ωB97M-V": 11.21, "ωB97M(2)": 11.33}}}, "doses": [{"dose": "Co(iPr-amd)2", "sum": "Co(iPr-amd)2(g) + 12 CCHCC* + 10 C* → Co(s) + 14 CHCCHCHC* + 4 HCN(g)", "steps": [{"step": "Co(iPr-amd)2(g) → Co(iPr-amd)2*", "rev-vdW-DF2": [-3.02, 0.0, 3.6, 3.6, 3.6], "r²SCAN+rVV10": [-3.11, 0.0, 3.6, 3.6, 3.6], "optB88-vdW": [-3.23, 0.0, 3.6, 3.6, 3.6], "RPBE": [1.28, 1.28, -18.5, -16.0, -14.3]}, {"step": "Co(iPr-amd)2* → Co(iPr-amd)* + iPr-amd*", "note": "Its top is the highest of several saddles.", "rev-vdW-DF2": [-0.56, 0.71, 5.1, 6.4, 7.3], "r²SCAN+rVV10": [-0.61, 0.5, 7.5, 8.3, 8.9], "optB88-vdW": [-0.42, 0.79, 4.3, 5.7, 6.7], "RPBE": [-0.76, 1.03, 1.7, 3.6, 4.9], "bonds_at_the_saddle": "Co–N 2.87 Å", "log10_prefactor": 12.7}, {"step": "Co(iPr-amd)* → Co* + iPr-amd*", "rev-vdW-DF2": [0.1, 0.55, 6.9, 7.9, 8.6], "r²SCAN+rVV10": [0.1, 0.55, 6.8, 7.8, 8.5], "optB88-vdW": [0.12, 0.57, 6.7, 7.7, 8.4], "RPBE": [0.16, 0.85, 3.7, 5.3, 6.4], "bonds_at_the_saddle": "Co–N 2.61 Å", "log10_prefactor": 12.7}, {"step": "iPr-amd* → CH3CH(CH2)NC(CH3)NCH(CH3)CH3* + H*", "times": "2", "rev-vdW-DF2": [-0.18, 0.77, 5.5, 6.6, 7.4], "r²SCAN+rVV10": [-0.29, 0.87, 4.4, 5.7, 6.7], "optB88-vdW": [0.01, 0.94, 3.7, 5.1, 6.2], "RPBE": [0.35, 1.31, -0.3, 1.9, 3.4], "bonds_at_the_saddle": "C–H 1.58 Å", "log10_prefactor": 13.4}, {"step": "CH3CH(CH2)NC(CH3)NCH(CH3)CH3* → CH3CH(CH)NC(CH3)NCH(CH3)CH3* + H*", "times": "2", "rev-vdW-DF2": [-0.08, 0.54, 8.9, 9.7, 10.3], "r²SCAN+rVV10": [0.06, 0.83, 5.8, 7.2, 8.1], "optB88-vdW": [-0.08, 0.58, 8.4, 9.3, 10.0], "RPBE": [-0.18, 0.65, 7.7, 8.7, 9.5], "bonds_at_the_saddle": "C–H 1.70 Å", "log10_prefactor": 14.5}, {"step": "CH3CH(CH)NC(CH3)NCH(CH3)CH3* → CH3CH(CH)NC(CH3)NCH(CH2)CH3* + H*", "times": "2", "rev-vdW-DF2": [-0.06, 0.74, 6.5, 7.6, 8.4], "r²SCAN+rVV10": [-0.07, 0.92, 4.6, 6.0, 7.0], "optB88-vdW": [0.13, 0.82, 5.6, 6.9, 7.8], "RPBE": [0.39, 0.95, 4.2, 5.7, 6.8], "bonds_at_the_saddle": "C–H 1.57 Å", "log10_prefactor": 14.1}, {"step": "CH3CH(CH)NC(CH3)NCH(CH2)CH3* → CH3CH(CH)NC(CH3)NCH(CH)CH3* + H*", "times": "2", "rev-vdW-DF2": [-0.2, 0.56, 8.6, 9.4, 10.0], "r²SCAN+rVV10": [-0.4, 0.76, 6.4, 7.6, 8.5], "optB88-vdW": [-0.17, 0.52, 8.9, 9.7, 10.3], "RPBE": [-0.14, 0.48, 9.4, 10.1, 10.6], "bonds_at_the_saddle": "C–H 1.68 Å", "log10_prefactor": 14.3}, {"step": "CH3CH(CH)NC(CH3)NCH(CH)CH3* → CH3CH(C)NC(CH3)NCH(CH)CH3* + H*", "times": "2", "rev-vdW-DF2": [-0.09, 0.48, 9.0, 9.8, 10.3], "r²SCAN+rVV10": [0.47, 0.93, 4.2, 5.8, 6.9], "optB88-vdW": [-0.09, 0.5, 8.8, 9.6, 10.2], "RPBE": [-0.13, 0.51, 8.7, 9.5, 10.1], "bonds_at_the_saddle": "C–H 1.59 Å", "log10_prefactor": 14.0}, {"step": "CH3CH(C)NC(CH3)NCH(CH)CH3* → CH3CH(CH)NC(CH3)N* + CH3CHC*", "times": "2", "rev-vdW-DF2": [-0.54, 0.58, 7.8, 8.8, 9.5], "r²SCAN+rVV10": [-0.9, 0.26, 11.3, 11.6, 11.9], "optB88-vdW": [-0.5, 0.62, 7.4, 8.4, 9.2], "RPBE": [-0.53, 0.82, 5.2, 6.7, 7.7], "bonds_at_the_saddle": "C–N 2.01 Å", "log10_prefactor": 13.9}, {"step": "CH3CH(CH)NC(CH3)N* → CH3CH(C)NC(CH3)N* + H*", "times": "2", "rev-vdW-DF2": [-0.21, 0.53, 8.7, 9.5, 10.1], "r²SCAN+rVV10": [0.38, 0.8, 5.9, 7.2, 8.1], "optB88-vdW": [-0.24, 0.57, 8.3, 9.2, 9.8], "RPBE": [-0.41, 0.62, 7.7, 8.7, 9.4], "bonds_at_the_saddle": "C–H 1.69 Å", "log10_prefactor": 14.2}, {"step": "CH3CH(C)NC(CH3)N* → CH3C(N)N* + CH3CHC*", "times": "2", "rev-vdW-DF2": [-0.18, 0.75, 6.0, 7.3, 8.2], "r²SCAN+rVV10": [-0.38, 0.47, 8.9, 9.7, 10.2], "optB88-vdW": [-0.1, 0.81, 5.3, 6.7, 7.7], "RPBE": [0.06, 1.08, 2.4, 4.3, 5.7], "bonds_at_the_saddle": "C–N 2.04 Å", "log10_prefactor": 13.8}, {"step": "CH3C(N)N* → CH3CN* + N*", "times": "2", "rev-vdW-DF2": [-0.34, 0.81, 5.2, 6.7, 7.7], "r²SCAN+rVV10": [-0.01, 1.06, 2.5, 4.4, 5.8], "optB88-vdW": [-0.33, 0.78, 5.4, 6.8, 7.8], "RPBE": [-0.22, 0.84, 4.9, 6.4, 7.5], "bonds_at_the_saddle": "C–N 1.96 Å", "log10_prefactor": 13.7}, {"step": "CH3CHC* → CH2CHC* + H*", "times": "4", "rev-vdW-DF2": [-0.06, 0.84, 5.1, 6.4, 7.4], "r²SCAN+rVV10": [-0.16, 0.99, 3.6, 5.1, 6.3], "optB88-vdW": [0.1, 0.95, 4.1, 5.5, 6.6], "RPBE": [0.33, 1.13, 2.0, 3.9, 5.2], "bonds_at_the_saddle": "C–H 1.57 Å", "log10_prefactor": 13.9}, {"step": "CH2CHC* → CHCHC* + H*", "times": "4", "rev-vdW-DF2": [-0.05, 0.45, 9.6, 10.2, 10.7], "r²SCAN+rVV10": [0.1, 0.67, 7.3, 8.3, 9.1], "optB88-vdW": [-0.01, 0.5, 9.0, 9.8, 10.3], "RPBE": [0.05, 0.56, 8.4, 9.3, 9.9], "bonds_at_the_saddle": "C–H 1.66 Å", "log10_prefactor": 14.2}, {"step": "CH3CN* → CH2CN* + H*", "times": "2", "rev-vdW-DF2": [0.39, 0.87, 5.1, 6.4, 7.4], "r²SCAN+rVV10": [0.44, 1.07, 2.9, 4.7, 5.9], "optB88-vdW": [0.45, 0.96, 4.0, 5.6, 6.7], "RPBE": [0.56, 1.07, 2.9, 4.6, 5.9], "bonds_at_the_saddle": "C–H 1.60 Å", "log10_prefactor": 14.0}, {"step": "CH2CN* → CHCN* + H*", "times": "2", "rev-vdW-DF2": [0.15, 0.84, 5.3, 6.6, 7.6], "r²SCAN+rVV10": [0.02, 0.94, 4.2, 5.8, 6.8], "optB88-vdW": [0.22, 0.9, 4.6, 6.1, 7.1], "RPBE": [0.3, 0.96, 4.0, 5.6, 6.7], "bonds_at_the_saddle": "C–H 1.59 Å", "log10_prefactor": 14.0}, {"step": "CHCHC* → CHC* + CH*", "times": "4", "rev-vdW-DF2": [-0.07, 0.83, 4.9, 6.4, 7.4], "r²SCAN+rVV10": [-0.01, 0.93, 3.8, 5.5, 6.6], "optB88-vdW": [-0.05, 0.88, 4.4, 5.9, 7.1], "RPBE": [-0.01, 0.91, 4.1, 5.7, 6.8], "bonds_at_the_saddle": "C–C 2.00 Å", "log10_prefactor": 13.7}, {"step": "CHCN* → CN* + CH*", "times": "2", "rev-vdW-DF2": [-0.37, 0.61, 6.1, 7.2, 8.0], "r²SCAN+rVV10": [-0.04, 0.8, 4.1, 5.6, 6.6], "optB88-vdW": [-0.41, 0.58, 6.4, 7.5, 8.2], "RPBE": [-0.31, 0.67, 5.5, 6.7, 7.6], "bonds_at_the_saddle": "C–C 2.24 Å", "log10_prefactor": 12.6}, {"step": "CHC* → C2* + H*", "times": "2", "rev-vdW-DF2": [0.48, 1.22, 1.7, 3.8, 5.3], "r²SCAN+rVV10": [0.34, 1.28, 1.1, 3.3, 4.9], "optB88-vdW": [0.49, 1.25, 1.4, 3.5, 5.1], "RPBE": [0.53, 1.31, 0.8, 3.1, 4.7], "bonds_at_the_saddle": "C–H 1.69 Å", "log10_prefactor": 14.6}, {"step": "CHC* + C2* → CCHCC*", "times": "2", "rev-vdW-DF2": [-0.23, 0.95, 2.9, 4.7, 5.9], "r²SCAN+rVV10": [-0.07, 1.1, 1.3, 3.3, 4.8], "optB88-vdW": [-0.24, 0.97, 2.7, 4.5, 5.8], "RPBE": [-0.28, 0.98, 2.6, 4.4, 5.7], "bonds_at_the_saddle": "C–C 1.99 Å", "log10_prefactor": 13.0}, {"step": "CCHCC* + H* → CCHCHC*", "times": "14", "rev-vdW-DF2": [-0.38, 0.96, 2.7, 4.5, 5.8], "r²SCAN+rVV10": [0.0, 1.19, 0.2, 2.5, 4.0], "optB88-vdW": [-0.45, 0.98, 2.5, 4.4, 5.6], "RPBE": [-0.44, 0.99, 2.4, 4.3, 5.6], "bonds_at_the_saddle": "C–H 1.40 Å", "log10_prefactor": 13.0}, {"step": "CN* + H* → HCN*", "times": "2", "rev-vdW-DF2": [-0.03, 0.89, 4.2, 5.9, 7.0], "r²SCAN+rVV10": [0.04, 1.07, 2.4, 4.3, 5.7], "optB88-vdW": [-0.03, 0.91, 4.0, 5.7, 6.9], "RPBE": [-0.04, 0.91, 4.0, 5.7, 6.9], "bonds_at_the_saddle": "C–H 1.60 Å", "log10_prefactor": 13.7}, {"step": "C* + H* → CH*", "times": "10", "rev-vdW-DF2": [-0.28, 0.75, 5.6, 7.0, 8.0], "r²SCAN+rVV10": [-0.4, 0.82, 4.9, 6.4, 7.5], "optB88-vdW": [-0.33, 0.76, 5.5, 7.0, 8.0], "RPBE": [-0.44, 0.75, 5.6, 7.0, 8.0], "bonds_at_the_saddle": "C–H 1.66 Å", "log10_prefactor": 13.7}, {"step": "CCHCHC* + CH* → CHCCHCHC*", "times": "14", "rev-vdW-DF2": [-0.38, 0.74, 5.2, 6.6, 7.6], "r²SCAN+rVV10": [-0.91, 0.48, 7.9, 8.9, 9.5], "optB88-vdW": [-0.42, 0.77, 4.9, 6.4, 7.4], "RPBE": [-0.63, 0.7, 5.6, 6.9, 7.9], "bonds_at_the_saddle": "C–C 1.89 Å", "log10_prefactor": 13.1}, {"step": "CH* + N* → HCN*", "times": "2", "rev-vdW-DF2": [0.03, 1.24, -0.1, 2.2, 3.9], "r²SCAN+rVV10": [-0.79, 0.91, 3.4, 5.1, 6.3], "optB88-vdW": [0.06, 1.26, -0.3, 2.0, 3.7], "RPBE": [-0.16, 1.16, 0.8, 3.0, 4.5], "bonds_at_the_saddle": "C–N 1.89 Å", "log10_prefactor": 13.1}, {"step": "HCN* → HCN(g)", "times": "4", "rev-vdW-DF2": [1.91, 1.91, -3.1, 0.4, 2.8], "r²SCAN+rVV10": [2.08, 2.08, -4.9, -1.1, 1.5], "optB88-vdW": [1.76, 1.76, -1.4, 1.7, 3.9], "RPBE": [1.01, 1.01, 6.5, 8.3, 9.5], "log10_prefactor": 17.2}, {"step": "Co* → Co(s)", "reaction_energy_eV": {"rev-vdW-DF2": -1.03, "r²SCAN+rVV10": -0.95, "optB88-vdW": -0.98, "RPBE": -0.94}}]}, {"dose": "chd", "sum": "3/2 chd(g) + 14 CHCCHCHC* → 21/2 C2H4(g) + 12 CCHCC* + 10 C*", "steps": [{"step": "chd(g) → chd*", "times": "3/2", "rev-vdW-DF2": [-1.77, 0.0, 5.0, 4.9, 4.9], "r²SCAN+rVV10": [-1.9, 0.0, 5.0, 4.9, 4.9], "optB88-vdW": [-1.6, 0.0, 5.0, 4.9, 4.9], "RPBE": [0.02, 0.02, -0.1, 0.0, 0.1]}, {"step": "chd* → cyclo[CCHCH2CH2CHCH]* + H*", "times": "3/2", "rev-vdW-DF2": [0.2, 0.65, 7.7, 8.7, 9.4], "r²SCAN+rVV10": [0.28, 0.76, 6.4, 7.7, 8.5], "optB88-vdW": [0.22, 0.69, 7.2, 8.3, 9.1], "RPBE": [0.22, 0.68, 7.3, 8.4, 9.1], "bonds_at_the_saddle": "C–H 1.70 Å", "log10_prefactor": 14.4}, {"step": "cyclo[CCHCH2CH2CHCH]* → cyclo[CCHCH2CHCHCH]* + H*", "times": "3/2", "rev-vdW-DF2": [-0.29, 0.26, 11.3, 11.5, 11.7], "r²SCAN+rVV10": [-0.34, 0.33, 10.6, 11.0, 11.3], "optB88-vdW": [-0.22, 0.36, 10.2, 10.7, 11.0], "RPBE": [-0.1, 0.45, 9.3, 9.9, 10.4], "bonds_at_the_saddle": "C–H 1.47 Å", "log10_prefactor": 13.9}, {"step": "cyclo[CCHCH2CHCHCH]* → cyclo[CCHCHCHCHCH]* + H*", "times": "3/2", "rev-vdW-DF2": [-0.47, 0.62, 8.0, 8.9, 9.5], "r²SCAN+rVV10": [-0.63, 0.58, 8.4, 9.3, 9.9], "optB88-vdW": [-0.43, 0.76, 6.5, 7.7, 8.5], "RPBE": [-0.34, 0.82, 5.8, 7.1, 8.1], "bonds_at_the_saddle": "C–H 1.41 Å", "log10_prefactor": 14.4}, {"step": "cyclo[CCHCHCHCHCH]* → CHCHCHCHCHC*", "times": "3/2", "rev-vdW-DF2": [-0.07, 0.7, 5.7, 6.9, 7.8], "r²SCAN+rVV10": [0.34, 0.86, 4.0, 5.5, 6.6], "optB88-vdW": [0.0, 0.74, 5.3, 6.6, 7.5], "RPBE": [0.1, 0.76, 5.0, 6.4, 7.3], "bonds_at_the_saddle": "C–C 1.88 Å", "log10_prefactor": 13.1}, {"step": "CHCHCHCHCHC* → CHCHCCHCHC* + H*", "times": "3/2", "rev-vdW-DF2": [0.05, 0.72, 7.4, 8.5, 9.3], "r²SCAN+rVV10": [0.03, 0.75, 7.1, 8.2, 9.1], "optB88-vdW": [0.13, 0.76, 6.9, 8.1, 9.0], "RPBE": [0.15, 0.78, 6.8, 8.0, 8.9], "bonds_at_the_saddle": "C–H 1.57 Å", "log10_prefactor": 14.8}, {"step": "CHCHCCHCHC* → CCHCHC* + C2H2*", "times": "3/2", "rev-vdW-DF2": [-0.23, 0.8, 4.8, 6.3, 7.3], "r²SCAN+rVV10": [-0.18, 0.93, 3.5, 5.2, 6.4], "optB88-vdW": [-0.21, 0.81, 4.7, 6.2, 7.2], "RPBE": [-0.24, 0.87, 4.1, 5.6, 6.8], "bonds_at_the_saddle": "C–C 2.35 Å", "log10_prefactor": 13.3}, {"step": "CHCCHCHC* → CCHCHC* + CH*", "times": "14", "rev-vdW-DF2": [0.38, 1.11, 1.6, 3.6, 5.0], "r²SCAN+rVV10": [0.91, 1.39, -1.3, 1.2, 3.0], "optB88-vdW": [0.42, 1.18, 0.9, 3.0, 4.5], "RPBE": [0.63, 1.33, -0.7, 1.7, 3.4], "bonds_at_the_saddle": "C–C 1.89 Å", "log10_prefactor": 13.4}, {"step": "CCHCHC* → CCHCC* + H*", "times": "31/2", "rev-vdW-DF2": [0.38, 1.34, 0.2, 2.5, 4.1], "r²SCAN+rVV10": [0.0, 1.19, 1.8, 3.8, 5.2], "optB88-vdW": [0.45, 1.43, -0.7, 1.8, 3.5], "RPBE": [0.44, 1.43, -0.7, 1.7, 3.4], "bonds_at_the_saddle": "C–H 1.40 Å", "log10_prefactor": 14.3}, {"step": "CCHCC* → CHC* + C2*", "times": "7/2", "rev-vdW-DF2": [0.23, 1.18, 1.1, 3.3, 4.8], "r²SCAN+rVV10": [0.07, 1.17, 1.2, 3.4, 4.9], "optB88-vdW": [0.24, 1.2, 0.9, 3.1, 4.6], "RPBE": [0.28, 1.25, 0.4, 2.7, 4.3], "bonds_at_the_saddle": "C–C 1.99 Å", "log10_prefactor": 13.7}, {"step": "C2* → 2 C*", "times": "7/2", "rev-vdW-DF2": [0.29, 1.45, -2.0, 0.7, 2.5], "r²SCAN+rVV10": [1.29, 2.15, -9.4, -5.5, -2.7], "optB88-vdW": [0.31, 1.49, -2.4, 0.3, 2.2], "RPBE": [0.58, 1.64, -4.0, -1.0, 1.1], "bonds_at_the_saddle": "C–C 1.90 Å", "log10_prefactor": 13.4}, {"step": "CH* → C* + H*", "times": "3", "rev-vdW-DF2": [0.28, 1.03, 3.3, 5.1, 6.3], "r²SCAN+rVV10": [0.4, 1.22, 1.3, 3.4, 4.9], "optB88-vdW": [0.33, 1.09, 2.7, 4.5, 5.9], "RPBE": [0.44, 1.2, 1.6, 3.6, 5.1], "bonds_at_the_saddle": "C–H 1.66 Å", "log10_prefactor": 14.2}, {"step": "CHC* + H* → CH2C*", "times": "7/2", "rev-vdW-DF2": [0.21, 0.86, 4.0, 5.7, 6.8], "r²SCAN+rVV10": [0.42, 0.95, 3.1, 4.8, 6.1], "optB88-vdW": [0.1, 0.89, 3.8, 5.5, 6.6], "RPBE": [0.03, 0.87, 3.9, 5.6, 6.7], "bonds_at_the_saddle": "C–H 1.37 Å", "log10_prefactor": 13.2}, {"step": "CH2C* + H* → CH2CH*", "times": "7/2", "rev-vdW-DF2": [0.31, 0.54, 7.5, 8.5, 9.2], "r²SCAN+rVV10": [0.21, 0.62, 6.6, 7.8, 8.6], "optB88-vdW": [0.3, 0.56, 7.3, 8.3, 9.1], "RPBE": [0.27, 0.56, 7.3, 8.4, 9.1], "bonds_at_the_saddle": "C–H 1.60 Å", "log10_prefactor": 13.3}, {"step": "2 CH* → C2H2*", "times": "11/2", "rev-vdW-DF2": [-0.46, 0.75, 5.1, 6.5, 7.5], "r²SCAN+rVV10": [-1.15, 0.46, 8.2, 9.0, 9.7], "optB88-vdW": [-0.42, 0.79, 4.6, 6.1, 7.2], "RPBE": [-0.56, 0.72, 5.3, 6.7, 7.7], "bonds_at_the_saddle": "C–C 1.89 Å", "log10_prefactor": 13.0}, {"step": "C2H2* + H* → CH2CH*", "times": "7", "rev-vdW-DF2": [0.77, 0.94, 2.6, 4.4, 5.7], "r²SCAN+rVV10": [0.94, 0.98, 2.2, 4.1, 5.4], "optB88-vdW": [0.68, 0.93, 2.7, 4.5, 5.8], "RPBE": [0.64, 0.89, 3.1, 4.8, 6.0], "bonds_at_the_saddle": "C–H 1.22 Å", "log10_prefactor": 12.7}, {"step": "CH2CH* + H* → C2H4*", "times": "21/2", "rev-vdW-DF2": [-0.03, 0.49, 7.9, 8.9, 9.5], "r²SCAN+rVV10": [-0.16, 0.5, 7.9, 8.8, 9.5], "optB88-vdW": [-0.08, 0.53, 7.5, 8.5, 9.2], "RPBE": [-0.15, 0.53, 7.4, 8.5, 9.2], "bonds_at_the_saddle": "C–H 1.67 Å", "log10_prefactor": 13.2}, {"step": "C2H4* → C2H4(g)", "times": "21/2", "rev-vdW-DF2": [1.15, 1.15, 4.5, 6.6, 8.0], "r²SCAN+rVV10": [1.33, 1.33, 2.7, 5.1, 6.7], "optB88-vdW": [1.04, 1.04, 5.7, 7.6, 8.9], "RPBE": [0.28, 0.28, 13.0, 13.1, 13.1], "log10_prefactor": 16.7}]}]}, "competing_reactions": {"fastest_steps_of_each_reactant_and_ligand": {"Co(iPr-amd)2*": [{"step": "Co(iPr-amd)2* → Co(iPr-amd)* + iPr-amd*", "values": "as above"}, {"step": "Co(iPr-amd)2* + H* → Co(iPr-amd)* + HiPr-amd*", "note": "Its top is the highest of several saddles.", "rev-vdW-DF2": [-0.19, 0.98, 4.2, 6.0, 7.2], "r²SCAN+rVV10": [0.05, 1.07, 3.2, 5.2, 6.5], "optB88-vdW": [-0.04, 0.98, 4.2, 6.0, 7.2], "RPBE": [-0.2, 0.74, 6.7, 8.0, 9.0], "bonds_at_the_saddle": "Co–N 3.71 Å, N–H 1.45 Å", "log10_prefactor": 14.6}, {"step": "Co(iPr-amd)2* → Co(CH3CH(CH2)NC(CH3)NCH(CH3)CH3)(iPr-amd)* + H*", "rev-vdW-DF2": [-0.93, 0.87, 2.9, 4.3, 5.2], "r²SCAN+rVV10": [-0.93, 1.16, -0.2, 1.7, 3.1], "optB88-vdW": [-0.76, 1.03, 1.1, 2.8, 4.0], "RPBE": [-0.38, 1.54, -4.3, -1.6, 0.2], "bonds_at_the_saddle": "C–H 1.52 Å", "log10_prefactor": 11.9}, {"step": "Co(iPr-amd)2* → Co(iPr-amd)2(g)", "rev-vdW-DF2": [3.02, 3.02, -10.8, -5.1, -1.2], "r²SCAN+rVV10": [3.11, 3.11, -11.7, -5.9, -1.8], "optB88-vdW": [3.23, 3.23, -12.9, -6.9, -2.7], "RPBE": [-1.28, 0.0, 13.0, 13.1, 13.1], "log10_prefactor": 21.4}], "chd*": [{"step": "chd* → cyclo[CH2CHCHCHCHCH]* + H*", "rev-vdW-DF2": [-0.52, 0.12, 12.6, 12.7, 12.7], "r²SCAN+rVV10": [-0.55, 0.08, 13.0, 13.0, 13.0], "optB88-vdW": [-0.48, 0.2, 11.8, 12.0, 12.2], "RPBE": [-0.37, 0.25, 11.3, 11.6, 11.8], "bonds_at_the_saddle": "C–H 1.39 Å", "log10_prefactor": 13.8}, {"step": "chd* → cyclo[CCHCH2CH2CHCH]* + H*", "values": "as above"}, {"step": "chd* → chd(g)", "rev-vdW-DF2": [1.77, 1.77, -1.0, 2.3, 4.5], "r²SCAN+rVV10": [1.9, 1.9, -2.4, 1.1, 3.6], "optB88-vdW": [1.6, 1.6, 0.7, 3.7, 5.8], "RPBE": [-0.02, 0.0, 13.0, 13.1, 13.1], "log10_prefactor": 17.8}], "iPr-amd*": [{"step": "iPr-amd* → CH3CH(CH2)NC(CH3)NCH(CH3)CH3* + H*", "values": "as above"}]}, "the_precursor_alone": {"about": "One dose and purge of the precursor on the clean face at 400 °C, in rev-vdW-DF2's simulation.", "gases_given_off_less_taken_up_per_nm2": {"H2(g)": 14, "HCN(g)": 3.7, "Co(iPr-amd)2(g)": -0.97, "CH3CN(g)": 0.11, "HiPr-amd(g)": 0.014}, "left_on_each_nm2": {"C*": 11, "C2*": 0.18, "CN*": 0.071}, "one_of_its_routes": "Co(iPr-amd)2(g) → Co(s) + 4 HCN(g) + 15 H2(g) + 12 C*", "steps": [{"step": "Co(iPr-amd)2(g) → Co(iPr-amd)2*", "values": "as above"}, {"step": "Co(iPr-amd)2* → Co(iPr-amd)* + iPr-amd*", "values": "as above"}, {"step": "Co(iPr-amd)* → Co* + iPr-amd*", "values": "as above"}, {"step": "iPr-amd* → CH3CH(CH2)NC(CH3)NCH(CH3)CH3* + H*", "times": "2", "values": "as above"}, {"step": "CH3CH(CH2)NC(CH3)NCH(CH3)CH3* → CH3CH(CH)NC(CH3)NCH(CH3)CH3* + H*", "times": "2", "values": "as above"}, {"step": "CH3CH(CH)NC(CH3)NCH(CH3)CH3* → CH3CH(CH)NC(CH3)NCH(CH2)CH3* + H*", "times": "2", "values": "as above"}, {"step": "CH3CH(CH)NC(CH3)NCH(CH2)CH3* → CH3CH(CH)NC(CH3)NCH(CH)CH3* + H*", "times": "2", "values": "as above"}, {"step": "CH3CH(CH)NC(CH3)NCH(CH)CH3* → CH3CH(C)NC(CH3)NCH(CH)CH3* + H*", "times": "2", "values": "as above"}, {"step": "CH3CH(C)NC(CH3)NCH(CH)CH3* → CH3CH(CH)NC(CH3)N* + CH3CHC*", "times": "2", "values": "as above"}, {"step": "CH3CH(CH)NC(CH3)N* → CH3CH(C)NC(CH3)N* + H*", "times": "2", "values": "as above"}, {"step": "CH3CH(C)NC(CH3)N* → CH3C(N)N* + CH3CHC*", "times": "2", "values": "as above"}, {"step": "CH3C(N)N* → CH3CN* + N*", "times": "2", "values": "as above"}, {"step": "CH3CHC* → CH2CHC* + H*", "times": "4", "values": "as above"}, {"step": "CH2CHC* → CHCHC* + H*", "times": "4", "values": "as above"}, {"step": "CH3CN* → CH2CN* + H*", "times": "2", "values": "as above"}, {"step": "CH2CN* → CHCN* + H*", "times": "2", "values": "as above"}, {"step": "CHCHC* → CHC* + CH*", "times": "4", "values": "as above"}, {"step": "CHCN* → CN* + CH*", "times": "2", "values": "as above"}, {"step": "CHC* → CH* + C*", "times": "4", "rev-vdW-DF2": [0.49, 1.36, -1.0, 1.4, 3.2], "r²SCAN+rVV10": [1.23, 1.84, -6.2, -2.9, -0.5], "optB88-vdW": [0.47, 1.36, -1.1, 1.3, 3.1], "RPBE": [0.66, 1.48, -2.4, 0.3, 2.2], "bonds_at_the_saddle": "C–C 1.91 Å", "log10_prefactor": 13.3}, {"step": "CH* → C* + H*", "times": "8", "values": "as above"}, {"step": "CN* + H* → HCN*", "times": "2", "values": "as above"}, {"step": "CH* + N* → HCN*", "times": "2", "values": "as above"}, {"step": "HCN* → HCN(g)", "times": "4", "values": "as above"}, {"step": "2 H* → H2*, with no saddle by assumption", "times": "15", "note": "Many starts of H2* fell apart as they relaxed on the learned potential PET-MAD, so the simulation lets it split and rejoin with no saddle, beside any path that has one. DFT didn't test that.", "reaction_energy_eV": {"rev-vdW-DF2": 0.81, "r²SCAN+rVV10": 0.94, "optB88-vdW": 0.78, "RPBE": 0.78}}, {"step": "H2* → H2(g)", "times": "15", "rev-vdW-DF2": [0.29, 0.29, 11.6, 12.0, 12.3], "r²SCAN+rVV10": [0.34, 0.34, 11.0, 11.6, 11.9], "optB88-vdW": [0.22, 0.22, 12.4, 12.7, 12.9], "RPBE": [0.02, 0.02, 13.0, 13.1, 13.1], "log10_prefactor": 14.6}, {"step": "Co* → Co(s)", "values": "as above"}]}, "by_thermodynamics": {"about": "Each reactant's most favourable overall reaction by itself or with the film, whatever its rate, among the calculated solids and this network's gases, by rev-vdW-DF2's free energy at 300 °C.", "Co(iPr-amd)2": {"reaction": "Co(iPr-amd)2(g) → Co(s) + 15/2 C(s) + 2 N2(g) + 17/2 CH4(g)", "electronic energy, and free energy at 200, 300 and 400 °C with each gas at 1 bar, in eV": {"rev-vdW-DF2": [-4.5, -11.55, -12.83, -14.09], "r²SCAN+rVV10": [-3.9, -10.94, -12.23, -13.49], "optB88-vdW": [-4.57, -11.61, -12.9, -14.16], "RPBE": [-5.61, -12.66, -13.94, -15.2]}, "agreement": "The functionals agree on the sign at 300 °C, where they differ by up to 1.71 eV, or 13% of its mean size."}, "chd": {"reaction": "chd(g) → 4 C(s) + 2 CH4(g)", "electronic energy, and free energy at 200, 300 and 400 °C with each gas at 1 bar, in eV": {"rev-vdW-DF2": [-2.61, -3.19, -3.29, -3.38], "r²SCAN+rVV10": [-2.76, -3.33, -3.44, -3.53], "optB88-vdW": [-2.65, -3.22, -3.32, -3.42], "RPBE": [-2.14, -2.71, -2.81, -2.91]}, "agreement": "The functionals agree on the sign at 300 °C, where they differ by up to 0.63 eV, or 20% of its mean size."}}, "decomposition_in_the_gas": {"method": "Single points in Gaussian bases in our DFT code, on PBE0-D3(BJ) structures, for the single steps that a search with the learned potential OrbMol-v2 found likeliest. Saddles have transition-state theory's rates, and bonds that break without one a ceiling, from rejoining at every collision. The rates are for 10 Pa of the vapour in 100 Pa of N2, and are forward ones alone, so less is lost where the products rejoin. Surfaces, chains and routes of several steps aren't counted, and can be far faster. Against 5 measured rates of silanes' and aluminium alkyls' eliminations at high pressure, the rates were off by a mean factor of 18.1 in ωB97M-V, 19.8 in PBE0-D3(BJ) and 86.0 in r²SCAN-D4. As free-energy barriers, in ωB97M-V, 8 differences between them of over 0.2 eV (0.68 on average) were 29% off, and 100% had the right sign. So ωB97M-V missed our pass mark (tenfold, with differences under 50% off and 85% right in sign). No transition metal's rate was checked, nor the slowing at low pressure. These rates aren't in the simulation.", "Co(iPr-amd)2": {"fastest_at_400_°C": "Co(iPr-amd)2 → CoH(iPr-amd) + CH3CH(CH3)NC(CH3)NC(CH3)CH3", "log10 of the calculated channels' forward rate per second at 200, 300 and 400 °C": {"ωB97M-V": [-5.5, -2.3, 0.0], "PBE0-D3(BJ)": [-6.2, -1.9, 0.3], "r²SCAN-D4": [-5.7, -0.9, 1.3], "ωB97M(2)": [-6.5, -2.5, -0.1]}}, "chd": {"fastest_at_400_°C": "chd → cyclo[CH2CHCHCHCHCH] + H", "doubts": ["A molecule with a ring or a multiple bond often falls apart fastest by a shift of hydrogen, a retro-ene step or its ring's opening, which the total lacks."], "log10 of a ceiling on the calculated channels' forward rate per second at 200, 300 and 400 °C": {"ωB97M-V": [-17.9, -11.9, -7.6], "PBE0-D3(BJ)": [-15.8, -10.2, -6.2], "r²SCAN-D4": [-14.8, -9.3, -5.4], "ωB97M(2)": [-18.4, -12.3, -7.9], "CCSD(T)": [-18.5, -12.3, -8.0]}}}}, "simulated_growth": {"about": "Simulated every 25 °C. Growth is the metal's atoms a nm² in the last cycle, and counts from 0.15. It's unlimited, as in chemical vapour deposition, if it's over 30 or if a dose of the precursor by itself still deposits over a quarter as much after 200 to 1,900 s of it, on the shared steps, which lack any traps or routes that this cycle's add. That deposit may then still be changing, by tenfold or more. What one reactant deposits otherwise is named at about that share, and etching is a net loss of the metal. Such rates assume an endless supply of gas. Self-limited growth needn't be saturated, since the cycle may clear the residues that stop a reactant by itself. A window is where growth is self-limited, the metal's share of the deposit is within 9 at.% of the film's, the precursor doesn't go on depositing with its residues, and no foreign solid is named. One is named only if it's favoured at the end of every dose (in unlimited growth, of the precursor's), among the elements and the incomplete set of compounds, nearly all binary, that were calculated. The face also has to hold over one atom a nm² of each of its foreign elements, even if only in whole ligands, so a solid may be favoured within a window too. Of several, the one that gains most for each of its atoms is named, though another may be more stable. Where the cycles swing, and no solid passes that test in all of them, one that passes it in over half of them is named. Wherever growth passed those tests as self-limited, up to five cycles were also run with the precursor's dose 100 times as long, and likewise with that of any co-reactant with Al or Zn. The precursor's part of a deposit is its metal, and that co-reactant's is all the rest. Unless that part was then under 4.5 atoms a nm², or under 7.5 times the usual growth, whole runs followed with the dose 10 and 100 times as long, and one that swings gives its mean. A rise from one length to the next is steep if each usual dose's length adds over 0.15 atoms a nm², and over a quarter of the usual growth. Growth doesn't count as self-limited where that part passes 45 atoms a nm² (80 for the precursor on a metal, with a co-reactant of Si or B, or with one of Al or Zn where the precursor alone deposits under 0.15) with or after a steep rise, even if it then levels off. Where the hundredfold dose gave under 45, but over 13.5 and over 22.5 times the usual growth, a dose 1,000 times as long was run too, which counts only if its own rise is steep. All those runs start from the clean face, which a longer dose can poison sooner, so a rise can be missed. The amounts are given up to 400 °C, and not for the further runs. All four functionals put every checked deposition from a halide, a carbonyl or RuO4 too far uphill, by about half of its enthalpy's mean size, so a lack of growth, or etching, may be false even where they agree.", "doubt": "As the precursor lands, a ligand already lets go of much of its hold on the metal, so its binding includes that, and its first barriers aren't those of the whole molecule. Whether a search finds such a form is partly chance, and can make similar precursors' binding differ by over 2 eV. The precursor's carbon has no sink in the model's main runs, so any that stays shuts the face, and limits the growth by assumption. A lack of deposition by the precursor alone, or a window's upper end, is therefore no sign that it's stable. In the other limit, if its carbon can also become graphite with no barrier, which may be too easy, the precursor alone first goes on depositing at 375 °C in rev-vdW-DF2. Only bare C atoms and chains become graphite, so any other fragments can jam the face, and delay that by over 100 K. Each functional takes free Co(iPr-amd)2 at its own lowest spin, with 1 unpaired electron in rev-vdW-DF2, but 3 in r²SCAN+rVV10 and 3 in RPBE. On the face they all began from rev-vdW-DF2's spin, so one that favours another may bind it too weakly, by up to several tenths of an eV. Near or below the simulated amounts of C*, DFT's layers rebuild the face or react, so their saturation is unsure, and a real face may go on reacting.", "rev-vdW-DF2": {"°C": [100, 150, 200, 250, 300, 350, 400], "Co in a cycle": [0, 0, 0, 0, 0, 0, 0], "Co from the precursor alone, with no sink for its carbon": [0, 0, 0, 0, 0, 0, 0], "Co from the precursor alone, if its residues can form solids, and its carbon graphite, with no barrier": [0.0096, 0, 0, 0, 0.016, 0.1, 0.6], "where_the_layer_swings_from_cycle_to_cycle_so_that_the_last_ones'_mean_is_given": "475 to 650 °C", "C left in broken ligands by its first dose": [10, 9.6, 8.4, 8.7, 10, 12], "at_400_°C_where_the_cycles_give_no_growth": {"left_on_each_nm2": {"C*": 6.0, "CCHCC*": 2.5}}}, "r²SCAN+rVV10": {"outcomes": {"50 to 200 °C": "no growth of Co, with solid C favoured", "225 to 475 °C": "self-limited growth, with solid C favoured", "500 to 650 °C": "no growth of Co, with solid C favoured"}, "°C": [100, 150, 200, 250, 300, 350, 400], "Co in a cycle": [0, 0.042, 0, 0.55, 0.91, 0.74, 0.57], "Co from the precursor alone, with no sink for its carbon": [0, 0, 0, 0, 0, 0, 0], "Co from the precursor alone, if its residues can form solids, and its carbon graphite, with no barrier": [0, 0.03, 0.31, 2.1, 6.9, 28, 120], "still_changing_in_the_last_cycle": "175 °C", "earlier_cycles_that_did_grow_where_the_last_doesn't,_if_ten_or_more": {"175 °C": 13}, "C left in broken ligands by its first dose": [10, 8.7, 6.2, 7.0, 8.8, 9.4, 9.5], "at_200_°C_where_the_cycles_give_no_growth": {"left_on_each_nm2": {"CHCCHCHC*": 3.8, "CCHCC*": 0.39}, "most_limiting_step": "chd(g) → chd*, in the dose and purge of chd. Its barrier on the bare face is 0.00 eV. Made ten times faster both ways, it raises the growth a few cycles later from 0.0028 to 0.14, the most of 49 tried that pile up no residue. Over the last 20 of 200 more cycles the mean growth is 0.19 with that haste, and 0.002 without."}}, "optB88-vdW": {"outcomes": {"50 °C": "no growth of Co, with solid C favoured", "75 °C": "no growth of Co", "100 to 650 °C": "no growth of Co, with solid C favoured"}, "°C": [100, 150, 200, 250, 300, 350, 400], "Co in a cycle": [0, 0, 0, 0, 0, 0, 0], "Co from the precursor alone, with no sink for its carbon": [0, 0, 0, 0, 0, 0, 0], "Co from the precursor alone, if its residues can form solids, and its carbon graphite, with no barrier": [0.018, 0.026, 0.0083, 0, 0.018, 0.12, 0.72], "C left in broken ligands by its first dose": [10, 9.6, 9.4, 9.1, 8.8, 10, 12], "at_400_°C_where_the_cycles_give_no_growth": {"left_on_each_nm2": {"CCHCC*": 3.4, "C*": 2.9}}}, "RPBE": {"outcomes": {"50 to 275 °C": "no growth of Co", "300 to 650 °C": "no growth of Co, with solid C favoured"}, "°C": [100, 150, 200, 250, 300, 350, 400], "Co in a cycle": [0, 0, 0, 0, 0, 0, 0], "Co from the precursor alone, with no sink for its carbon": [0, 0, 0, 0, 0, 0, 0], "Co from the precursor alone, if its residues can form solids, and its carbon graphite, with no barrier": [0, 0, 0, 0, 0, 0, 0], "C left in broken ligands by its first dose": [0, 0, 0, 0, 0, 0, 0], "at_400_°C_where_the_cycles_give_no_growth": {"left_on_each_nm2": {"C2*": 1.1, "C*": 1.1}}}, "rev-vdW-DF2, if every adsorbate crowds every other": {"50 to 650 °C": "no growth of Co, with solid C favoured"}}, "one_simulated_cycle": {"about": "Cycle 100 of rev-vdW-DF2's simulation at 400 °C, on each nm². Only the largest amounts are given.", "doses": [{"dose": "Co(iPr-amd)2", "gases_given_off_less_taken_up": {}, "left_after_its_purge": {"C*": 6.0, "CCHCC*": 2.5}}, {"dose": "chd", "gases_given_off_less_taken_up": {}, "left_after_its_purge": {"C*": 6.0, "CCHCC*": 2.5}}]}, "simulated_window_up_to_400_°C": {"rev-vdW-DF2": "none", "r²SCAN+rVV10": "none", "optB88-vdW": "none", "RPBE": "none", "agreement": "No functional has one.", "rev-vdW-DF2, if every adsorbate crowds every other": "none", "rev-vdW-DF2, if the steps whose tops weren't found have no barrier": "none", "self-limited growth, without the window's other conditions": {"rev-vdW-DF2": "none", "r²SCAN+rVV10": "225 to 400 °C", "optB88-vdW": "none", "RPBE": "none"}}}